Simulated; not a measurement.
{"formula": "YAu6Al", "space_group": "C2/m", "property": "band gap", "method": {"name": "HSE06, without phonons or spin–orbit coupling", "program": "dft", "known_error": "In our tests HSE06 closed several narrow gaps, of up to 0.3 eV, and an optical one of 0.75 eV. A zero can also be false where the real crystal has a lower symmetry."}, "structure": {"cell": {"a": 9.325, "b": 4.356, "c": 7.875, "beta": 113.73}, "sites": [["Y", "2a", 0, 0, 0], ["Au", "4i", 0.2216, 0, 0.3808], ["Au", "4i", 0.2535, 0, 0.8579], ["Au", "4i", 0.4812, 0, 0.2723], ["Al", "2c", 0, 0, 0.5]], "relaxed_in": "r²SCAN", "starting_structure": "a calculated one from the Alexandria database"}, "values": {"band_gap_eV": 0.0, "band_gap_with_spin_orbit_eV": null}, "ground_state": {"method": "r²SCAN", "program": "dft", "energy_above_hull_meV_per_atom": 58, "band_gap_eV": 0.0, "band_gap_with_spin_orbit_eV": 0.0, "magnetic_order": "none"}, "notes_on_the_results": {"notes": ["HSE06 with spin–orbit coupling wasn't run, since so plain a metal would have no gap with it either."]}, "run_times": {"this_property": ["HSE06 single point with band energies (8 atoms, 98 k-points, bands at 8 k-points): 23 s on 16 vCPUs (AMD EPYC)."]}}